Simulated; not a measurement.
{"formula": "ScZn11Ga", "space_group": "C2/m", "property": "relaxed structure and formation energy", "method": {"name": "r²SCAN", "program": "dft", "known_error": "On alloys and other crystals with few anions or none in our tests, it missed measured formation enthalpies by 0.05 eV per atom and volumes by 1.5% on average. Its competing phases and elements may have used any of our builds. Put on one zero, their energies agreed within 0.13 meV per atom in nine of ten, but about one magnetic run in fifty ended in another state."}, "notes": ["A learned potential took the relaxation's first steps, and DFT finished it. No distortion of lower symmetry was looked for, except any that an order of spins or orbitals brings, so the crystal may be unstable against one.", "The hull is built from a list of measured and predicted phases of these elements, in the same method. Most of those were relaxed by a learned potential and then loosely by DFT, which in a few left the potential's cell as it was.", "In our tests the cohesive energies of 22 transition metals missed by 0.4 eV per atom on average, and a compound carries its elements' errors in proportion.", "The states at the Fermi level are averaged over about 0.1 eV.", "A label such as Zn1 counts that element's sites, in the structure's order.", "The formation energy is relative to hcp Sc (ferromagnetic in r²SCAN, unlike the real metal; the moments lower that metal by about 40 meV per Sc atom), hcp Zn and α-Ga.", "Our list of phases has no other structure of this formula, so none was compared."], "structure": {"cell": {"a": 5.169, "b": 12.247, "c": 6.636, "beta": 112.86}, "sites": [["Sc", "2a", 0, 0, 0], ["Zn", "2c", 0, 0, 0.5], ["Zn", "4e", 0.25, 0.25, 0], ["Zn", "8j", 0.1109, 0.3922, 0.213], ["Zn", "8j", 0.1677, 0.1775, 0.3512], ["Ga", "2d", 0, 0.5, 0.5]], "relaxed_in": "r²SCAN", "before_relaxation": {"source": "a calculated one from the Alexandria database", "space_group": "C2/m", "cell": {"a": 5.222, "b": 12.457, "c": 6.738, "beta": 112.49}, "sites": [["Sc", "2a", 0, 0, 0], ["Zn", "2c", 0, 0, 0.5], ["Zn", "4e", 0.25, 0.25, 0], ["Zn", "8j", 0.112, 0.3929, 0.2112], ["Zn", "8j", 0.1691, 0.1776, 0.3507], ["Ga", "2d", 0, 0.5, 0.5]]}}, "values": {"formation_energy_eV_per_atom": -0.137, "energy_above_hull_meV_per_atom": 26, "cohesive_energy_eV_per_atom": 1.91, "band_gap_eV": 0.0, "states_at_fermi_level_per_eV_per_atom": 0.23, "unenhanced_sommerfeld_coefficient_mJ_per_K2_per_mol_of_atoms": 0.53, "density_g_per_cm3": 7.15, "volume_Å3_per_atom": 14.89, "magnetic_order": "none", "dimensions_of_bonding": 3, "is_polar": false, "nearest_neighbours_Å": {"Zn–Zn": 2.52, "Zn–Ga": 2.56, "Sc–Zn": 3.06}, "neighbours": {"Sc": "18 Zn at 3.06 to 3.32 Å and 2 Ga at 3.32 Å", "Zn1": "8 Zn (4 at 2.54 and 4 at 2.67 Å), 2 Ga at 2.58 Å and 2 Sc at 3.32 Å [icosahedron]", "Zn2": "10 Zn at 2.52 to 2.68 Å and 2 Sc at 3.32 Å [icosahedron]", "Zn3": "9 Zn at 2.52 to 2.91 Å, 1 Ga at 2.56 Å and 2 Sc at 3.16 and 3.20 Å [distorted icosahedron]", "Zn4": "11 Zn at 2.54 to 3.14 Å, 1 Ga at 2.71 Å and 1 Sc at 3.06 Å", "Ga": "10 Zn (4 at 2.56, 2 at 2.58 and 4 at 2.71 Å) and 2 Sc at 3.32 Å [icosahedron]"}, "lowest_mixture_of_other_formulas": [{"formula": "ScZn12", "space_group": "I4/mmm", "share_of_atoms": 0.913, "formation_energy_eV_per_atom": -0.163, "structure_is_from": "the Materials Project"}, {"formula": "Ga", "share_of_atoms": 0.06}, {"formula": "Sc2ZnGa5", "space_group": "Pbam", "share_of_atoms": 0.027, "formation_energy_eV_per_atom": -0.519, "structure_is_from": "Alexandria"}], "energy_above_that_mixture_meV_per_atom": 26}, "notes_on_the_results": {"notes": ["No lower state came from starting with parallel or opposed spins."]}, "run_times": {"relaxation_and_ground_state": ["The learned potential PET-MAD, first guess at the structure, which DFT may not use (13 atoms): 10 s on 4 vCPUs (Intel Xeon).", "r²SCAN single point, 2 runs (13 atoms): 19 s (192 k-points, light settings) and 20 s (48 k-points, spin-polarised) on 4 vCPUs (AMD EPYC).", "r²SCAN single point, 8 runs: from 10 s (13 atoms, 192 k-points, spin-polarised, light settings) to 26 s (26 atoms, 96 k-points, spin-polarised, light settings) on 16 vCPUs (AMD EPYC), summing to 2.1 min.", "r²SCAN relaxation, 2 runs (13 atoms): 15 s (240 k-points, 5 steps) and 19 s (450 k-points, 4 steps) on 16 vCPUs (AMD EPYC).", "r²SCAN single point with band energies (13 atoms, 240 k-points, bands at 338 k-points): 15 s on 16 vCPUs (AMD EPYC).", "Together these used 50 vCPU-minutes."]}}